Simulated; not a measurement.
{"formula": "ErReB4", "space_group": "Pbam", "property": "Bader charges", "method": {"name": "r²SCAN, with Bader's analysis of the density", "program": "our DFT code", "known_error": "In our tests on ten compounds of lanthanides with 4f in the core, our DFT code's charge on the lanthanide was 0.03 to 0.08 e higher than VASP's, and no other element's differed by more."}, "notes": ["Sites are numbered by element in the order of the structure's list, and are given only where an element's atoms differ by 0.05 e or more.", "A Bader charge is not an oxidation state: in a salt it's usually smaller, and in an alloy it also counts how the atoms share the space.", "Our own script averages the atoms' charges, and gives any maximum of the density on a bond between two like atoms of a non-metal or metalloid to those atoms.", "Electrons between the atoms, as in an electride, count as an atom's unless the density has a maximum there.", "The values leave out spin–orbit coupling.", "The remaining notes are on the crystal's structure and ground state.", "Er is calculated as trivalent, with its 4f electrons held in the core, so their moment and levels are left out. Its PAW file is pslibrary's, regenerated with an added f projector that was set by agreement with VASP.", "The ground state's values with spin–orbit coupling are our DFT code's without it, plus the changes that VASP finds in r²SCAN, since our DFT code can't add it with our PAW files that hold 4f electrons in the core."], "values": {"mean_charges_e": {"Er": 1.71, "Re": 0.34, "B": -0.51}, "charges_of_unlike_sites_e": {"B1": -0.5, "B2": -0.54, "B3": -0.46, "B4": -0.54}, "mean_basin_volumes_Å3": {"Er": 12.9, "Re": 14.4, "B": 8.4}}, "structure": {"cell": {"a": 5.931, "b": 11.47, "c": 3.59}, "sites": [["Er", "4g", 0.1266, 0.15, 0], ["Re", "4g", 0.1334, 0.4127, 0], ["B", "4h", 0.0224, 0.6926, 0.5], ["B", "4h", 0.1142, 0.5477, 0.5], ["B", "4h", 0.1362, 0.9688, 0.5], ["B", "4h", 0.2117, 0.8151, 0.5]], "relaxed_in": "r²SCAN", "starting_structure": "a calculated one from the Materials Project"}, "ground_state": {"method": "r²SCAN", "program": "our DFT code", "energy_above_hull_meV_per_atom": 0, "magnetic_order_without_4f_moments": "none"}, "run_times": {"this_property": ["Our DFT code, r²SCAN single point with Bader charges (24 atoms, 360 k-points): 35 s on 16 vCPUs (AMD EPYC)."]}}